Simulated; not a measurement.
{"formula": "BaTiGe2O7", "space_group": "C2", "property": "lattice thermal conductivity", "of": {"temperature_K": 600}, "method": {"name": "the phonons' Boltzmann equation with three-phonon, four-phonon and isotope scattering, and wave-like tunnelling between branches, on forces from r²SCAN", "program": "The DFT code, phono3py 4.13 and FourPhonon 1.3, with our own scripts for the force constants", "known_error": "In our test of r²SCAN near 300 K on 7 crystals with such strongly damped phonons, it was typically a factor of 1.4 from the measured value, and mostly too low."}, "notes": ["The crystal is taken as perfectly ordered, and any mixing of its elements on one kind of site, as in a solid solution, would usually lower the conductivity, and greatly if their masses differ widely.", "The conductivity is a mean over directions, for the perfect lattice as it is at 0 K, whether or not that survives to this temperature.", "The force constants were fitted to the forces in 142 randomly displaced supercells, with Born charges found by perturbation theory with r²SCAN.", "The strongest bonds set the cubic forces' share, which says little of a loosely held atom.", "The carriers' medians are weighted by the heat that each mode carries, and that of the free path needn't be the product of the other two. These medians follow whichever modes still carry the heat, so more scattering can raise them.", "Branches are counted from the lowest at each wavevector.", "The phonons' mesh has 770 wavevectors, and a listed mode's share of the heat is that of all its equivalent wavevectors together. The modes nearest Γ also stand for the longer waves that the mesh misses, so their shares, and those of the lowest frequencies, depend on the mesh.", "Tunnelling between branches is in the conductivity, and is left out of the shares of the heat and of the medians.", "An element's sites are numbered in the order in which the structure lists them.", "Wavevectors q are in the reciprocal axes of the conventional cell.", "The remaining notes are on the crystal's structure and ground state.", "In a wide-gap oxide of Ti, V, Nb, Ta, Mo or W, the gap in r²SCAN is typically 0 to 15% below the measured edge of absorption, by our tests."], "caution": "Some of these results are doubtful; see the notes after them.", "values": {"conductivity_W_per_m_K": 1.9, "conductivity_by_axis_W_per_m_K": {"a": 2.1, "b": 1.4, "c": 2.3}, "principal_conductivities_W_per_m_K": [1.4, 2.0, 2.4], "isotopically_pure_conductivity_W_per_m_K": 1.9, "conductivity_in_100_nm_grains_W_per_m_K": 1.8, "conductivity_by_axis_within_one_100_nm_grain_W_per_m_K": {"a": 1.9, "b": 1.4, "c": 2.1}, "frequency_below_which_heat_is_carried_in_100_nm_grains_cm-1": {"50%": 83, "90%": 347}, "percent_of_heat_by_the_lowest_three_branches_in_100_nm_grains": 56, "lattice_thermal_diffusivity_mm2_per_s": 0.68, "isochoric_heat_capacity_MJ_per_m3_K": 2.84, "heat_carriers": {"median_free_path_nm": 3.4, "median_speed_km_per_s": 2.6, "median_lifetime_ps": 1.4, "percent_of_heat_capacity_that_carries_half_the_heat": 2.3}, "frequency_below_which_heat_is_carried_cm-1": {"50%": 78, "90%": 336}, "percent_of_heat_by_frequency_cm-1": {"0 to 50": 27, "50 to 100": 38, "100 to 150": 11, "150 to 200": 5, "200 to 250": 3, "250 to 300": 4, "300 to 350": 4, "350 to 400": 2, "400 to 450": 1, "450 to 500": 1, "over 500": 5}, "percent_of_heat_by_branch": {"1": 18, "2": 25, "3": 15, "4": 13, "5": 2, "6": 2, "7 to 33": 24}, "modes_that_carry_the_most_heat": [{"branch": 2, "at": "q = (0, 0, 1/11)", "equivalent_wavevectors": 2, "frequency_cm-1": 25, "speed_km_per_s": 3.8, "lifetime_ps": 18, "percent_of_heat": 2.3}, {"branch": 1, "at": "q = (1/7, 0, −1/11)", "equivalent_wavevectors": 2, "frequency_cm-1": 28, "speed_km_per_s": 3.4, "lifetime_ps": 16, "percent_of_heat": 1.7}, {"branch": 2, "at": "q = (1/7, 0, 0)", "equivalent_wavevectors": 2, "frequency_cm-1": 24, "speed_km_per_s": 3.6, "lifetime_ps": 12, "percent_of_heat": 1.6}, {"branch": 4, "at": "q = (1/7, 1/5, 0)", "equivalent_wavevectors": 4, "frequency_cm-1": 60, "speed_km_per_s": 5.0, "lifetime_ps": 3.1, "percent_of_heat": 1.5}, {"branch": 3, "at": "q = (0, 0, 1/11)", "equivalent_wavevectors": 2, "frequency_cm-1": 37, "speed_km_per_s": 5.4, "lifetime_ps": 5.5, "percent_of_heat": 1.5}, {"branch": 1, "at": "q = (0, 0, 1/11)", "equivalent_wavevectors": 2, "frequency_cm-1": 21, "speed_km_per_s": 3.5, "lifetime_ps": 11, "percent_of_heat": 1.2}, {"branch": 4, "at": "q = (0, 1/5, 1/11)", "equivalent_wavevectors": 4, "frequency_cm-1": 64, "speed_km_per_s": 5.5, "lifetime_ps": 2.0, "percent_of_heat": 1.2}, {"branch": 2, "at": "q = (0, 1/5, 0)", "equivalent_wavevectors": 2, "frequency_cm-1": 31, "speed_km_per_s": 3.9, "lifetime_ps": 6.5, "percent_of_heat": 1.2}], "heat_capacity_weighted_anharmonic_linewidth_percent_of_frequency": 5.4, "cubic_forces_at_classical_thermal_displacements_percent_of_harmonic": 22, "four_phonon_percent_of_heat_carrying_phonons_scattering": 15, "tunnelling_percent_of_conductivity": 33}, "structure": {"cell": {"a": 7.192, "b": 8.562, "c": 4.822, "beta": 97.46}, "sites": [["Ba", "2a", 0, 0, 0], ["Ti", "2a", 0, 0.5739, 0], ["Ge", "4c", 0.2195, 0.2576, 0.4371], ["O", "2b", 0, 0.1707, 0.5], ["O", "4c", 0.1369, 0.7589, 0.2498], ["O", "4c", 0.1584, 0.4238, 0.228], ["O", "4c", 0.189, 0.614, 0.7707]], "relaxed_in": "r²SCAN", "starting_structure": "a guess, made by putting other elements into a known structure and scaling its cell"}, "ground_state": {"method": "r²SCAN", "program": "dft", "energy_above_hull_meV_per_atom": 111, "magnetic_order": "none"}, "notes_on_the_results": {"notes": ["The direction of the lowest principal value lies along b.", "The conductivity would be 13% higher without four-phonon scattering, and 1% lower in the relaxation-time approximation.", "Our own correction for the longest sound waves, which phono3py's mesh samples poorly, gives 6% of the conductivity.", "The grains' walls are taken to scatter every phonon. The conductivity in grains includes 0.64 W/(m K) of tunnelling, which was calculated again with the walls' scattering added to the modes' widths. The values by axis within one grain include tunnelling.", "Tunnelling isn't calculated again for the mean values without four-phonon scattering and with one isotope of each element, but is held at 0.64 W/(m K).", "By the fitted force constants, the lowest optical mode at Γ is 33 cm⁻¹, with 51% of its kinetic energy on O (27% on O2 and 12% on O4) and 38% on Ba; and the lowest mode of the waves that double the cell, at q = (1, 0, 1/2), is 54 cm⁻¹, with 61% of its kinetic energy on Ba, 23% on O (13% on O2) and 16% on Ge. Under 40 cm⁻¹ the fit can be off by tens of cm⁻¹, and can hide a weak instability. A mode can be low because its atoms are heavy, so these shares needn't show which atom is held most loosely.", "At 600 K its phonons are strongly damped. Heat then also shifts their frequencies, which is left out, and can change the value by a third or more.", "A separate calculation of its harmonic spectrum, by frozen waves, found no imaginary mode at its own wavevectors."]}, "run_times": {"this_property": ["Drawing of randomly displaced supercells: 1 s on 4 vCPUs (Intel Xeon).", "r²SCAN single point, 42 runs: from 4 s (44 atoms, 12 k-points) to 14 s (55 atoms, 9 k-points) on 16 vCPUs, summing to 5.7 min.", "r²SCAN single point, 104 runs: from 13 s (33 atoms, 6 k-points) to 34 s (55 atoms, 6 k-points) on 4 vCPUs (Intel Xeon), summing to 41 min.", "r²SCAN DFPT permittivity and Born charges with their ground state (11 atoms, 64 k-points, further k-points of its own for the field's response): 10 s on 16 vCPUs (Intel Xeon).", "phono3py and FourPhonon, phonon Boltzmann transport with three-phonon scattering and randomly sampled four-phonon processes, after a fit of force constants to given forces (11 atoms, 770 three-phonon q-points): 6.8 min on 16 vCPUs (Intel Xeon).", "Together these used 6.1 vCPU-hours."]}}